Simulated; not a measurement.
{"formula": "Ba3Mn2V4O14F2", "space_group": "C2/m", "property": "electronic permittivity and Born charges", "method": {"name": "HSE06 perturbation theory, with the ions held, on the structure from r²SCAN+U (U = 1.7 eV on Mn and 1 eV on V), in its magnetic order and averaged over that order's domains", "program": "dft", "known_error": "In our tests of HSE06 on 15 magnetic insulators, beside four in which it gave no value or didn't finish, the electronic permittivity was typically 6% from the measured one, and no crystal's mean error was much over 10%, except in two compounds of Eu, whose values were 20 and 51% too high."}, "notes": ["The indices and the reflectance, at normal incidence, hold well below the gap and above the vibrations, and the polarisability is by Clausius and Mossotti's relation. A single permittivity is a mean over directions, and the single index and the reflectance follow from the mean electronic permittivity. The principal indices are listed lowest first, and the birefringence is their spread.", "Tensors have x along a and y in the plane of a and b, and a Born tensor is that of the atom at its site's listed position, with a row for each direction of the field. An element's sites are numbered in the structure's order.", "The structure's stability wasn't tested in HSE06.", "The remaining notes are on the crystal's structure and ground state.", "In our tests on oxides of divalent Mn or Ni, the gap in r²SCAN with a U was mostly too narrow, by up to 1.8 eV.", "r²SCAN+U can choose the wrong magnetic order, or give one to a crystal that really has none."], "structure": {"cell": {"a": 14.394, "b": 5.51, "c": 9.628, "beta": 107.06}, "sites": [["Ba", "2a", 0, 0, 0], ["Ba", "4i", 0.3941, 0, 0.6359], ["Mn", "4i", 0.1003, 0, 0.6603], ["V", "4i", 0.2376, 0, 0.2795], ["V", "4i", 0.3699, 0, 0.0892], ["O", "4i", 0.1208, 0, 0.2778], ["O", "4i", 0.2457, 0, 0.0964], ["O", "4i", 0.3869, 0, 0.925], ["O", "8j", 0.0729, 0.256, 0.8151], ["O", "8j", 0.2074, 0.2516, 0.6293], ["F", "4h", 0, 0.231, 0.5]], "relaxed_in": "r²SCAN+U (U = 1.7 eV on Mn and 1 eV on V)", "starting_structure": "a calculated one from the Open Quantum Materials Database"}, "values": {"electronic_permittivity": 3.44, "refractive_index": 1.85, "principal_refractive_indices": [1.789, 1.858, 1.912], "birefringence": 0.123, "reflectance_below_the_gap": 0.09, "electronic_polarisability_Å3_per_formula_unit": 39.1, "electronic_permittivity_tensor": [[3.37, 0, -0.12], [0, 3.66, 0], [-0.12, 0, 3.28]], "born_charges_e": [{"site": "Ba1", "mean": 2.82, "tensor": [[3.15, 0, 0.37], [0, 2.98, 0], [-0.18, 0, 2.34]]}, {"site": "Ba2", "mean": 2.85, "tensor": [[2.8, 0, -0.17], [0, 2.45, 0], [-0.1, 0, 3.29]]}, {"site": "Mn", "mean": 2.7, "tensor": [[2.3, 0, -0.02], [0, 3.4, 0], [0.19, 0, 2.4]]}, {"site": "V1", "mean": 3.5, "tensor": [[3.57, 0, -0.81], [0, 3.61, 0], [0.13, 0, 3.33]]}, {"site": "V2", "mean": 3.52, "tensor": [[3.67, 0, -0.04], [0, 3.67, 0], [-0.95, 0, 3.23]]}, {"site": "O1", "mean": -1.83, "tensor": [[-3.13, 0, -0.28], [0, -1.2, 0], [-0.35, 0, -1.18]]}, {"site": "O2", "mean": -1.82, "tensor": [[-2.93, 0, 1.16], [0, -0.63, 0], [1.08, 0, -1.91]]}, {"site": "O3", "mean": -1.7, "tensor": [[-1.26, 0, 0.67], [0, -0.99, 0], [1.02, 0, -2.86]]}, {"site": "O4", "mean": -1.82, "tensor": [[-1.45, -0.45, -0.2], [-0.61, -2.67, -0.95], [-0.13, -0.55, -1.34]]}, {"site": "O5", "mean": -1.77, "tensor": [[-1.13, -0.38, -0.1], [-0.67, -2.6, -0.83], [-0.22, -0.52, -1.57]]}, {"site": "F", "mean": -1.45, "tensor": [[-1.45, 0, -0.1], [0, -1.27, 0], [-0.24, 0, -1.64]]}]}, "ground_state": {"method": "r²SCAN+U", "program": "dft", "energy_above_hull_meV_per_atom": 0, "magnetic_order": "antiferromagnetic"}, "run_times": {"this_property": ["HSE06 single point (50 atoms, 8 k-points, spin-polarised): 2.4 min on 16 vCPUs (AMD EPYC).", "HSE06 DFPT permittivity and Born charges with their ground state (50 atoms, 8 k-points, further k-points of its own for the field's response, spin-polarised): 21 min on 32 vCPUs (AMD EPYC).", "Together these used 12 vCPU-hours."]}}